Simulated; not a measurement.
{"formula": "Rb2CuCl4", "space_group": "Cmce", "property": "the elastic constants, and the bulk, shear and Young's moduli", "method": {"name": "small strains, starting from the crystal as relaxed in vdW-DF3-opt2", "program": "VASP 6.6.1", "run_in": "vdW-DF3-opt2", "as_run": ["VASP strained the relaxed crystal, in vdW-DF3-opt2."], "by_quantity": ["bulk modulus: vdW-DF3-opt2, Hill's mean"], "in_general": "The cell is strained slightly along each independent direction, its atoms are relaxed, and the elastic constants are read from the stresses, in the ground state's own method and magnetic order. The moduli are Hill's means for a dense polycrystal at 0 K. They say how a perfect crystal gives at first, and nothing of when it yields or breaks. Our DFT code, VASP or ABINIT gives the forces and stresses, and our own scripts fit the constants to them. Outside our DFT code they also relax the atoms, and they correct VASP's stress for its cutoff."}, "notes": ["VASP strained the relaxed crystal, in vdW-DF3-opt2."], "caution": "Some of these results are doubtful; see the notes after them.", "values": {"bulk_modulus_in_GPa": 18, "shear_modulus_in_GPa": 8, "Young's_modulus_in_GPa": 22}, "structure": {"cell": {"a": 15.642, "b": 6.993, "c": 6.993}, "sites": [["Rb", "8d", 0.3602, 0, 0], ["Cu", "4a", 0, 0, 0], ["Cl", "8d", 0.1526, 0, 0], ["Cl", "8f", 0, 0.2322, 0.2322]], "relaxed_in": "vdW-DF3-opt2", "starting_structure": "a measured one from the Crystallography Open Database"}, "notes_on_the_results": {"notes": ["Elastic constants in GPa (atoms relaxed under strains of about 1%, x along a and y in the plane of a and b): C₁₁ = 47.3, C₁₂ = 13.9, C₁₃ = 13.7, C₂₂ = 30.6, C₂₃ = 5.3, C₃₃ = 30.1, C₄₄ = 15.0, C₅₅ = 4.3, C₆₆ = 4.4.", "A polycrystal, by Hill's mean: bulk modulus 18.4 GPa, shear modulus 8.4 GPa, Young's modulus 22.0 GPa, Poisson's ratio 0.30. The crystal is so anisotropic that the mean is only a rough guide, since Reuss's and Voigt's bounds put the shear modulus between 7.2 and 9.7 GPa."]}, "run_times": {"this_calculation": ["The learned potential PET-OMat, finite-difference Hessian to precondition DFT's relaxation, 7 runs (28 atoms): 13 to 15 s each on 4 vCPUs (AMD EPYC), summing to 98 s.", "VASP, vdW-DF3-opt2 relaxation in a fixed cell for the elastic constants, 7 runs (28 atoms, 7×7×7 k-mesh, spin-polarised): from 58 min to 2.5 h (both of those: 3 steps) on 32 vCPUs, summing to 14 h.", "VASP, vdW-DF3-opt2 single point for the elastic constants (28 atoms, 7×7×7 k-mesh, spin-polarised): 26 min on 32 vCPUs (AMD EPYC).", "Together these used 453 vCPU-hours."]}}